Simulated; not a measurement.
{"formula": "Nb15W", "space_group": "Cmmm", "property": "relaxed structure and formation energy", "method": {"name": "r²SCAN", "program": "dft", "known_error": "On alloys and other crystals with few anions or none in our tests, it missed measured formation enthalpies by 0.05 eV per atom and volumes by 1.5% on average. Its competing phases and elements may have used any of our builds. Put on one zero, their energies agreed within 0.13 meV per atom in nine of ten, but about one magnetic run in fifty ended in another state."}, "notes": ["A learned potential took the relaxation's first steps, and DFT finished it. No distortion of lower symmetry was looked for, except any that an order of spins or orbitals brings, so the crystal may be unstable against one.", "The values with spin–orbit coupling rest on a further run, with no atom moved. All the others leave it out.", "The hull is built from a list of measured and predicted phases of these elements, in the same method. Most of those were relaxed by a learned potential and then loosely by DFT, which in a few left the potential's cell as it was.", "In our tests the cohesive energies of 22 transition metals missed by 0.4 eV per atom on average, and a compound carries its elements' errors in proportion.", "The states at the Fermi level are averaged over about 0.1 eV.", "A label such as Nb1 counts that element's sites, in the structure's order.", "The formation energy is relative to bcc Nb and bcc W.", "Our list of phases has no other structure of this formula, so none was compared."], "structure": {"cell": {"a": 6.582, "b": 9.308, "c": 9.327}, "sites": [["Nb", "2a", 0, 0, 0], ["Nb", "2b", 0.5, 0, 0], ["Nb", "2c", 0.5, 0, 0.5], ["Nb", "4e", 0.25, 0.25, 0], ["Nb", "4f", 0.25, 0.25, 0.5], ["Nb", "8n", 0, 0.2499, 0.2497], ["Nb", "8o", 0.2474, 0, 0.2554], ["W", "2d", 0, 0, 0.5]], "relaxed_in": "r²SCAN", "before_relaxation": {"source": "a guess, made by putting other elements into another crystal's structure, and relaxing or resizing it with learned potentials", "space_group": "Cmmm", "cell": {"a": 6.629, "b": 9.339, "c": 9.337}, "sites": [["Nb", "2a", 0, 0, 0], ["Nb", "2b", 0.5, 0, 0], ["Nb", "2c", 0.5, 0, 0.5], ["Nb", "4e", 0.25, 0.25, 0], ["Nb", "4f", 0.25, 0.25, 0.5], ["Nb", "8n", 0, 0.2495, 0.2519], ["Nb", "8o", 0.2467, 0, 0.2553], ["W", "2d", 0, 0, 0.5]]}}, "values": {"formation_energy_eV_per_atom": -0.002, "energy_above_hull_meV_per_atom": 5, "cohesive_energy_eV_per_atom": 6.53, "band_gap_eV": 0.0, "states_at_fermi_level_per_eV_per_atom": 1.29, "unenhanced_sommerfeld_coefficient_mJ_per_K2_per_mol_of_atoms": 3.03, "density_g_per_cm3": 9.17, "volume_Å3_per_atom": 17.86, "magnetic_order": "none", "formation_energy_with_spin_orbit_eV_per_atom": 0.0, "band_gap_with_spin_orbit_eV": 0.0, "states_at_fermi_level_with_spin_orbit_per_eV_per_atom": 1.29, "dimensions_of_bonding": 3, "is_polar": false, "nearest_neighbours_Å": {"Nb–W": 2.8, "Nb–Nb": 2.82}, "neighbours": {"Nb1, Nb2 and Nb4": "14 Nb (8 at 2.85 to 2.90 and 6 at 3.29 to 3.33 Å)", "Nb3": "12 Nb (4 at 2.82, 4 at 2.85 and 4 at 3.30 Å) and 2 W at 3.29 Å", "Nb5": "12 Nb (6 at 2.85 to 2.86 and 6 at 3.26 to 3.29 Å) and 2 W at 2.85 Å", "Nb6": "13 Nb (8 at 2.84 to 2.86 and 5 at 3.29 to 3.30 Å) and 1 W at 3.30 Å", "Nb7": "1 W at 2.80 Å and 13 Nb (7 at 2.82 to 2.90 and 6 at 3.26 to 3.33 Å)", "W": "14 Nb (8 at 2.80 to 2.85 and 6 at 3.29 to 3.30 Å)"}, "lowest_mixture_of_other_formulas": [{"formula": "Nb", "share_of_atoms": 0.875}, {"formula": "NbW", "space_group": "Fd-3m", "share_of_atoms": 0.125, "formation_energy_eV_per_atom": -0.058, "structure_is_from": "OQMD"}], "energy_above_that_mixture_meV_per_atom": 5}, "notes_on_the_results": {"notes": ["The relaxed crystal is itself among the listed phases, one built by analogy with a form of Ta₁₄NbW.", "No lower state came from starting with parallel or opposed spins."]}, "run_times": {"relaxation_and_ground_state": ["The learned potential PET-MAD, first guess at the structure, which DFT may not use (16 atoms): 12 s on 4 vCPUs (AMD EPYC).", "r²SCAN single point, 2 runs (16 atoms): 34 s (108 k-points, light settings) and 40 s (32 k-points, spin-polarised) on 4 vCPUs (Intel Xeon).", "r²SCAN single point, 21 runs (16 atoms): from 5 s to 22 s (both of those: 108 k-points, spin-polarised, light settings) on 16 vCPUs, summing to 3.8 min.", "r²SCAN relaxation, 2 runs (16 atoms): 12 s (144 k-points, 6 steps) and 52 s (800 k-points, 5 steps) on 16 vCPUs.", "r²SCAN single point with band energies (16 atoms, 144 k-points, bands at 140 k-points): 17 s on 16 vCPUs (AMD EPYC).", "r²SCAN single point with density of states (16 atoms, 108 k-points, 864-point k-mesh for the density of states): 16 s on 16 vCPUs (AMD EPYC).", "r²SCAN+SOC single point with density of states (16 atoms, 108 k-points, 864-point k-mesh for the density of states): 47 s on 16 vCPUs (AMD EPYC).", "Together these used 1.7 vCPU-hours."]}}